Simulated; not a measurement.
{"formula": "EuBi3V4O16", "space_group": "P-4m2", "property": "electric field gradients and quadrupole couplings", "method": {"name": "r²SCAN", "program": "dft", "known_error": "In our tests on 74 crystals, none a known magnet or with a U, 83 quadrupole couplings lay typically 10% from the measured ones, but small ones can be far off, and in four salts with nearly degenerate d orbitals Fe's Mössbauer splittings were mostly 1.6 to 3 times too large."}, "notes": ["The gradients are for atoms at rest. Vzz is the tensor's principal value of largest size. A coupling is the size of eQVzz/h, for the isotope's tabulated quadrupole moment Q (Stone, IAEA, INDC(NDS)-0833, 2021, and for Bi arXiv:2503.19488). A site's number counts its element's sites in the structure's order. The gradients are calculated with harder PAW data than usual, which can change the gradients at elements other than Bi by about a tenth.", "Spin–orbit coupling is left out, which can move the gradients at and beside Eu and Bi. In our tests it moved some heavy elements' by next to nothing, and Bi's in Bi₂Se₃ by over half.", "The remaining notes are on the crystal's structure and ground state.", "r²SCAN puts Eu's filled 4f levels too high, which narrows the gap of a compound of divalent Eu or closes it, and its volume can be 5% too small. It also binds trivalent Eu too weakly, by about 0.6 eV for each Eu atom beyond its usual error, in our test against measurement.", "The ground state's two gaps alone don't show whether spin–orbit coupling has inverted the bands.", "Beside the open 4f shell of trivalent Ce, Eu or Yb, the gap in r²SCAN usually opens at the 4f levels, and was 4 to 8 times too narrow in our tests on five oxides.", "r²SCAN can choose the wrong magnetic order, or give one to a crystal that really has none."], "caution": "Some of these results are doubtful; see the notes after them.", "structure": {"cell": {"a": 7.287, "c": 6.426}, "sites": [["Eu", "1a", 0, 0, 0], ["Bi", "1c", 0.5, 0.5, 0.5], ["Bi", "2g", 0, 0.5, 0.2526], ["V", "1b", 0.5, 0.5, 0], ["V", "1d", 0, 0, 0.5], ["V", "2g", 0, 0.5, 0.7544], ["O", "4j", 0.1801, 0, 0.6705], ["O", "4j", 0.3179, 0, 0.0768], ["O", "4k", 0.1812, 0.5, 0.5846], ["O", "4k", 0.3186, 0.5, 0.1695]], "relaxed_in": "r²SCAN", "starting_structure": "a guess, made by putting other elements into another crystal's structure, and relaxing or resizing it with learned potentials"}, "values": {"sites": {"Eu": {"Vzz_1e21_V_per_m2": null}, "Bi1": {"Vzz_1e21_V_per_m2": 8.32, "asymmetry": 0.17, "Vzz_axis": "along c", "isotope": "209Bi", "quadrupole_coupling_size_MHz": 84.9, "highest_NQR_line_MHz": 14.1}, "Bi2": {"Vzz_1e21_V_per_m2": 9.65, "asymmetry": 0.45, "Vzz_axis": "along c", "isotope": "209Bi", "quadrupole_coupling_size_MHz": 98.4, "highest_NQR_line_MHz": 16.1}, "V1": {"Vzz_1e21_V_per_m2": -3.17, "asymmetry": 0.03, "isotope": "51V", "quadrupole_coupling_size_MHz": 3.99, "highest_NQR_line_MHz": 0.854}, "V2": {"Vzz_1e21_V_per_m2": -3.79, "asymmetry": 0.15, "isotope": "51V", "quadrupole_coupling_size_MHz": 4.76, "highest_NQR_line_MHz": 1.02}, "V3": {"Vzz_1e21_V_per_m2": -3.44, "asymmetry": 0.08, "isotope": "51V", "quadrupole_coupling_size_MHz": 4.33, "highest_NQR_line_MHz": 0.926}, "O1": {"Vzz_1e21_V_per_m2": 2.97, "asymmetry": 0.89, "isotope": "17O", "quadrupole_coupling_size_MHz": 1.84, "highest_NQR_line_MHz": 0.494}, "O2": {"Vzz_1e21_V_per_m2": -2.56, "asymmetry": 0.58, "isotope": "17O", "quadrupole_coupling_size_MHz": 1.58, "highest_NQR_line_MHz": 0.45}, "O3": {"Vzz_1e21_V_per_m2": -3.39, "asymmetry": 0.58, "isotope": "17O", "quadrupole_coupling_size_MHz": 2.1, "highest_NQR_line_MHz": 0.595}, "O4": {"Vzz_1e21_V_per_m2": -3.41, "asymmetry": 0.52, "isotope": "17O", "quadrupole_coupling_size_MHz": 2.11, "highest_NQR_line_MHz": 0.605}}}, "ground_state": {"method": "r²SCAN", "program": "dft", "energy_above_hull_meV_per_atom": 5, "magnetic_order": "ferromagnetic", "kind_of_order_is_decided_in_this_method": false}, "notes_on_the_results": {"notes": ["In 10²¹ V/m², Vzz comes out as +27.5 (asymmetry 0.50) at Eu. That isn't given as a value, since the f shell isn't half full, and this calculation can't be relied on for which of its orbitals are filled.", "By Löwdin's projections, Bi1's p orbital along the axis of Vzz holds 0.46 electrons, and the two across it 0.48 each on average; Bi2's p orbital along the axis of Vzz holds 0.46 electrons, and the two across it 0.48 each on average. These counts move charge from anions to cations, so they compare only between sites with like neighbours, and to about 0.03 electron. In our tests an imbalance of under 0.2 electron followed the gradient poorly.", "The gradients are those of the magnetic state, whose order, uneven filling of the orbitals or slight distortion can give a site a gradient or an asymmetry that the structure's symmetry forbids. Where it makes a site's atoms differ, the largest is given. Vzz runs from +9.29 to +9.65 at Bi2, from −3.44 to −3.33 at V3, from +2.81 to +2.97 at O1, from −2.56 to −2.04 at O2 and from −3.39 to −3.24 at O3. An NQR line leaves out the hyperfine field of that order, which would split it.", "Where the asymmetry is near 1, Vzz's sign and axis say little.", "The remaining notes are on the crystal's structure and ground state.", "Its Eu has a moment of about 6 μB, which marks it as trivalent, or nearly so. The real trivalent ion has no moment in its ground state, since its orbital moment, which is left out here, cancels its spin. r²SCAN also puts its one empty majority-spin 4f level at or just above the Fermi level, which closes any real gap or makes it far too narrow.", "The magnetic order is undecided, since the lowest states are too close to rank with confidence.", "A distortion to a lower symmetry shifts atoms by up to 0.04 Å, which is averaged out in the structure that is given."]}, "run_times": {"this_property": ["r²SCAN single point with electric field gradients (24 atoms, 120 k-points, spin-polarised, 800 eV cutoff): 5.0 min on 16 vCPUs (Intel Xeon).", "r²SCAN single point (24 atoms, 120 k-points, spin-polarised): 1.9 min on 16 vCPUs (Intel Xeon).", "Together these used 1.9 vCPU-hours."]}}